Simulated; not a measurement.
{"formula": "La10Sn3Sb3", "space_group": "P-62m", "property": "plasma frequency and Fermi velocity", "method": {"name": "r²SCAN", "program": "The DFT code and BoltzTraP2 26.3.1", "known_error": "In our tests on 28 metals, its plasma frequencies missed the measured ones by 13% in the median and were mostly too high, most of all in the magnets Fe and FeSn, at 1.7 and 2.6 times the measured."}, "notes": ["BoltzTraP2 interpolated the bands from 240 irreducible k-points. The sums over the Fermi surface are at 300 K, without spin–orbit coupling. The plasma frequency is Drude's, unscreened. All electrons are taken to have one mean free path λ, which isn't calculated. Correlations that make electrons heavier are left out.", "These are the figures of the magnetic order that is given, and can change much with that order.", "The remaining notes are on the crystal's structure and ground state.", "r²SCAN can give a metal moments that are too large, or that the real one lacks, and can choose the wrong order."], "values": {"plasma_frequency_eV": 1.88, "rms_fermi_velocity_1e5_m_per_s": 2.71, "resistivity_times_mean_free_path_1e-16_ohm_m2": 46.6, "lowest_plasma_frequency_eV": 1.61, "highest_plasma_frequency_eV": 2.32, "resistivity_times_mean_free_path_along_best_axis_1e-16_ohm_m2": 35.4, "resistivity_times_mean_free_path_along_worst_axis_1e-16_ohm_m2": 55.4, "spin_polarisation_of_current_percent": 69}, "structure": {"cell": {"a": 9.622, "c": 6.791}, "sites": [["La", "3f", 0.259, 0, 0], ["La", "3g", 0.74, 0, 0.5], ["La", "4h", "1/3", "2/3", 0.2485], ["Sn", "3f", 0.6158, 0, 0], ["Sb", "3g", 0.3821, 0, 0.5]], "relaxed_in": "r²SCAN", "starting_structure": "a calculated one from the Alexandria database"}, "ground_state": {"method": "r²SCAN", "program": "dft", "energy_above_hull_meV_per_atom": 8, "magnetic_order": "ferromagnetic"}, "notes_on_the_results": {"notes": ["The plasma frequency is 1.61 eV in the ab plane and 2.32 along c, with a root mean square of 1.88.", "The resistivity times λ is 55.4 × 10⁻¹⁶ Ω m² in the ab plane and 35.4 along c, with a harmonic mean of 46.6.", "The mean plasma frequency is 1.72 eV for the majority spin and 0.74 eV for the minority spin, which add in squares. In these sums the two spins have 0.25 and 0.38 states per eV and atom, with root-mean-square velocities of 3.93 and 1.39 × 10⁵ m/s. With one relaxation time, the current's spin polarisation is 69%, in favour of the majority spin."]}, "run_times": {"this_property": ["r²SCAN single point with band energies, 7 runs (16 atoms, 200 k-points, spin-polarised): from 1.9 min (bands at 20 k-points) to 5.8 min (bands at 320 k-points) on 16 vCPUs (AMD EPYC), summing to 25 min.", "BoltzTraP2, band interpolation and Boltzmann transport, 4 runs (16 atoms): from 3 s (16 bands, 20 irreducible k-points) to 6 s (18 bands, 240 irreducible k-points) on 4 vCPUs (AMD EPYC), summing to 15 s.", "Together these used 6.8 vCPU-hours."]}}